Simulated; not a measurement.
{"formula": "Sr2Bi2O5", "space_group": "Pnma", "property": "the band gap in LAK, TASK, mTASK or HLE17, semilocal stand-ins for a hybrid", "method": {"name": "a meta-GGA made for gaps, starting from the crystal as relaxed in r²SCAN", "program": "VASP 6.6.1", "settings": {"functional": "mTASK"}, "run_in": "mTASK", "in_general": "Each meta-GGA is self-consistent on the ground state's structure and magnetic order, without spin–orbit coupling. Against measured gaps, our mean signed errors for s–p semiconductors and for insulators over 4.5 eV were: TASK +0.1 and −0.5 eV, mTASK +0.4 and +0.5, LAK −0.2 and −2.4, HLE17 −0.3 and −1.7, and r²SCAN −0.6 and −2.5. All were low for oxides with empty d shells, and TASK averaged −0.7 in oxides and fluorides. VASP gives the levels, and our own scripts find the band edges. Any check in GPAW calls Libxc through a wrapper of our own for LAK and HLE17, and makes some of its PAW files afresh.", "caveats": ["With Tl, Pb or Bi, mTASK's gaps lay 1.0 eV over the measured ones on average in our six tests, partly for want of spin–orbit coupling.", "It has also been described in Cmcm. This is the ordered structure in its subgroup Pnma."]}, "notes": ["With Tl, Pb or Bi, mTASK's gaps lay 1.0 eV over the measured ones on average in our six tests, partly for want of spin–orbit coupling."], "structure": {"cell": {"a": 14.389, "b": 6.184, "c": 7.671}, "sites": [["Sr", "4c", 0.0533, 0.25, 0.1233], ["Sr", "4c", 0.0661, 0.25, 0.6267], ["Bi", "4c", 0.3089, 0.25, 0.3691], ["Bi", "4c", 0.3162, 0.25, 0.8837], ["O", "4c", 0.2582, 0.25, 0.6283], ["O", "8d", 0.0863, 0.5102, 0.3674], ["O", "8d", 0.0928, 0.511, 0.8821]], "relaxed_in": "r²SCAN", "starting_structure": "a calculated one from the Materials Project"}, "values": {"band_gap_in_mTASK_in_eV": 3.56, "excess_of_the_least_direct_gap_over_the_band_gap_in_mTASK_in_eV": 0.06}, "notes_on_the_results": {"notes": ["Band gap in mTASK, by VASP, on the structure that r²SCAN gave: 3.56 eV, indirect, from Γ to a point near k = (0, 0.28, 0). At their nearest, the two edges' k-points lie 0.28 Å⁻¹ apart. The least direct gap is 3.62 eV, at a point near k = (0, 0.21, 0). Here k is in the reciprocal axes of the conventional cell.", "Band gap in r²SCAN itself, by our DFT code in the ground state: 2.67 eV, indirect, from Γ to a point near k = (0, 0.27, 0)."]}, "run_times": {"this_calculation": ["VASP, mTASK ground state and band-edge search (36 atoms, 18 k-points): 58 min on 16 vCPUs (AMD EPYC)."]}}